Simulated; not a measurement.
{"formula": "C14H19NO5S", "space_group": "P2_1", "property": "orbital make-up of the electronic states", "method": {"name": "r²SCAN+rVV10, with Löwdin's projections of the states", "program": "our DFT code", "known_error": "In our tests on 61 crystals, our DFT code and VASP agreed within 0.05 eV on a centre and 1 point on a share nine times in ten, but another choice of orbitals often changes a share by 10 to 60% of itself, and typically moves a centre by 0.1 eV, or by 0.3 for an early metal's d and 0.7 for a metal's p."}, "notes": ["Our DFT code projects the states on free atoms' orbitals, made orthogonal by Löwdin's method, and our own script averages over energy, so counts and shares are approximate.", "A shell's centre is the mean energy of the middle 80% of its filled states, over all its element's atoms, and its marks are the means around their 10% and 90% points. Its count includes its share of the bonds, so a formally empty shell has one too.", "Energies are from the valence-band top, and states are counted down to −12 eV. A shell may have gaps between its marks, so its centre is a mean and needn't be a level. Weight in a distant band can pull a mark far out, and the centre too.", "The shares of the highest filled and the lowest empty state are means over any states that are degenerate with them. Those within 0.3 eV can differ, since a flatter band nearby can outweigh that state.", "The rest of the states lies in shells that aren't named, such as most elements' outer s, or in no orbital, as between the atoms.", "The remaining notes are on the crystal's structure and ground state.", "In a crystal of molecules, the gap in r²SCAN+rVV10 was typically 35 to 45% narrower than by G₀W₀ in our tests."], "caution": "Some of these results are doubtful; see the notes after them.", "values": {"filled_shells": {"C 2p": {"electrons_per_atom": 2.8, "centre_eV": -4.38, "lower_mark_eV": -8.4, "upper_mark_eV": -1.1}, "H 1s": {"electrons_per_atom": 0.7, "centre_eV": -4.72, "lower_mark_eV": -8.7, "upper_mark_eV": -2.4}, "O 2p": {"electrons_per_atom": 4.6, "centre_eV": -3.91, "lower_mark_eV": -7.7, "upper_mark_eV": -1.2}, "N 2p": {"electrons_per_atom": 4.0, "centre_eV": -4.85, "lower_mark_eV": -10.5, "upper_mark_eV": -0.7}, "S 3p": {"electrons_per_atom": 1.3, "centre_eV": -7.04, "lower_mark_eV": -10.3, "upper_mark_eV": -3.9}}, "shares_within_0.3_eV_of_the_valence_band_top_percent": {"C 2p": 91, "O 2p": 5, "H 1s": 2, "N 2p": 1, "the rest": 1}, "shares_within_0.3_eV_of_the_conduction_band_bottom_percent": {"C 2p": 74, "O 2p": 14, "H 1s": 3, "the rest": 8}, "shares_of_the_highest_filled_state_percent": {"C 2p": 93, "H 1s": 3, "O 2p": 3, "N 2p": 1, "the rest": 1}, "shares_of_the_lowest_empty_state_percent": {"C 2p": 79, "O 2p": 10, "H 1s": 2, "the rest": 9}}, "structure": {"cell": {"a": 10.769, "b": 5.709, "c": 11.959, "beta": 91.33}, "sites": [["C", "2a", 0.0109, 0, 0.2822], ["C", "2a", 0.0224, 0.4111, 0.4055], ["C", "2a", 0.0873, 0.8518, 0.6514], ["C", "2a", 0.093, 0.6444, 0.7123], ["C", "2a", 0.1211, 0.0573, 0.3396], ["C", "2a", 0.1246, 0.2635, 0.4024], ["C", "2a", 0.1383, 0.3336, 0.0304], ["C", "2a", 0.2553, 0.0381, 0.9191], ["C", "2a", 0.2317, 0.8964, 0.3344], ["C", "2a", 0.264, 0.2223, 0.0104], ["C", "2a", 0.3274, 0.1907, 0.2071], ["C", "2a", 0.3545, 0.0155, 0.3022], ["C", "2a", 0.3635, 0.4025, 0.9848], ["C", "2a", 0.4526, 0.8335, 0.2737], ["H", "2a", 0.0064, 0.8384, 0.2343], ["H", "2a", 0.0278, 0.5707, 0.4543], ["H", "2a", 0.0698, 0.2001, 0.0505], ["H", "2a", 0.1074, 0.4228, 0.9538], ["H", "2a", 0.1684, 0.9636, 0.6469], ["H", "2a", 0.1431, 0.4612, 0.0981], ["H", "2a", 0.1787, 0.5953, 0.7558], ["H", "2a", 0.189, 0.9018, 0.9408], ["H", "2a", 0.2063, 0.3105, 0.4518], ["H", "2a", 0.2243, 0.1191, 0.8407], ["H", "2a", 0.2131, 0.7574, 0.2736], ["H", "2a", 0.2496, 0.8116, 0.4151], ["H", "2a", 0.3456, 0.9574, 0.9052], ["H", "2a", 0.3479, 0.4667, 0.8998], ["H", "2a", 0.3612, 0.5501, 0.0422], ["H", "2a", 0.3818, 0.2951, 0.4187], ["H", "2a", 0.4555, 0.322, 0.9895], ["H", "2a", 0.4451, 0.7698, 0.1884], ["H", "2a", 0.4525, 0.6886, 0.3325], ["O", "2a", 0.3018, 0.0826, 0.1112], ["O", "2a", 0.3253, 0.3998, 0.223], ["O", "2a", 0.3694, 0.5668, 0.5216], ["O", "2a", 0.3913, 0.8664, 0.6663], ["O", "2a", 0.429, 0.4562, 0.7158], ["N", "2a", 0.4154, 0.1346, 0.3973], ["S", "2a", 0.4336, 0.6496, 0.6207]], "relaxed_in": "r²SCAN+rVV10", "starting_structure": "a measured one from the Crystallography Open Database"}, "ground_state": {"method": "r²SCAN+rVV10", "program": "our DFT code", "energy_above_hull_meV_per_atom": 194, "magnetic_order": "none"}, "notes_on_the_results": {"notes": ["What a shell has below the lowest energy that is counted, as in the 2s bands of N, O and F, is left out, so its count can be short. That limit may run through a band here, so the marks and centres of N 2p and S 3p may depend on it."]}, "run_times": {"this_property": ["Our DFT code, r²SCAN+rVV10 single point with density of states (80 atoms, 45 k-points, 300-point k-mesh for the density of states): 7.3 min on 16 vCPUs (Intel Xeon)."]}}